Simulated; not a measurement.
{"material": "amorphous La₀.₈Sc₀.₂O₁.₅ on 4H-SiC", "family": "amorphous insulators on GaN and silicon carbide", "design": {"channel": "4H-SiC", "host": "La", "guest": "Sc", "share": 0.2, "nitrogen": 0}, "what": "one periodic stack of amorphous La₀.₈Sc₀.₂O₁.₅ and 4H-SiC(0001), with two interfaces", "formula": "La27Sc7C120H24O63Si120", "method": "Quenched from the melt with the learned potential PET-MAD, and partly relaxed in r²SCAN with the channel's inner planes held. The barriers use this stack's line-up, HSE06 edges for the channel, and dielectric-dependent PBE0 edges for the vibrating glass. The channel is two mirrored halves, whose backs are capped with hydrogen and face each other across a gap.", "check_against_measurements": {"summary": "Barriers for holes were compared with 18 photoemission values from three groups, mostly of simple oxides on GaN. A change of insulator within one group's values was 0.63 eV off, against 1.03 eV for predicting no change, but among the metal oxides alone it was hardly better than predicting no change. Barriers for electrons failed the same check (1.6 eV off, no better than no change), and oxynitrides, the interface's own dipole and the other properties are unchecked.", "properties": {"barrier for holes": {"bar": "missed, with an error in a change of 0.63 eV, where 0.5 was allowed and predicting no change gives 1.03", "least_change_taken_as_resolved": "0.65 eV"}}, "failed": {"barrier for electrons": "an error in a change of 1.63 eV, against a bar of 0.50 and 1.60 for predicting no change"}}, "caveats": ["The hybrid's gaps of these glasses can miss those of real films by about 2 eV either way. Silica's is 9.9 eV against a measured 8.9 (Afanas'ev and Stesmans, 2000), and MgO's barriers on GaN are 2.3 eV for holes and 0.1 for electrons, against a measured 1.2 and 2.8 (Supardan and colleagues, 2019)."], "caution": "Some of these results are doubtful; see the notes after them.", "quench_ps": 13.8, "barriers_ev": {"electrons": 0.395, "holes": 1.792}, "r2scan_gap_at_one_k_point_ev": 1.53, "largest_force_left_ev_angstrom": 0.063, "structure_from_learned_potential": {"lattice_angstrom": [[9.228, 5.328, 0.0], [-9.228, 5.328, 0.0], [0.0, 0.0, 45.61]], "sites_fractional": [["Si", 0.9986, 0.4982, 0.6008], ["Si", 0.1654, 0.8326, 0.6025], ["Si", 0.9986, 0.0016, 0.6015], ["Si", 0.1607, 0.3302, 0.6003], ["Si", 0.3321, 0.6643, 0.6006], ["Si", 0.3372, 0.1709, 0.6006], ["Si", 0.5019, 0.5028, 0.6021], ["Si", 0.6662, 0.8355, 0.6028], ["Si", 0.497, 0.0012, 0.6009], ["Si", 0.6656, 0.3355, 0.5971], ["Si", 0.8334, 0.6688, 0.6029], ["Si", 0.8281, 0.1704, 0.5998], ["C", 0.1659, 0.6668, 0.5874], ["C", 0.331, 1.0, 0.5873], ["C", 0.1667, 0.1662, 0.5871], ["C", 0.332, 0.4976, 0.5872], ["C", 0.4996, 0.8345, 0.5877], ["C", 0.5002, 0.3374, 0.5862], ["C", 0.6677, 0.6697, 0.588], ["C", 0.8315, 0.0021, 0.5877], ["C", 0.6616, 0.1663, 0.5856], ["C", 0.8338, 0.5032, 0.5871], ["C", 0.9993, 0.834, 0.588], ["C", 0.997, 0.3328, 0.586], ["Si", 0.1666, 0.6669, 0.546], ["Si", 0.3324, 0.9994, 0.546], ["Si", 0.1665, 0.1663, 0.5458], ["Si", 0.3332, 0.4995, 0.546], ["Si", 0.5002, 0.8335, 0.5461], ["Si", 0.5, 0.3342, 0.5452], ["Si", 0.667, 0.6675, 0.5464], ["Si", 0.8329, 0.9999, 0.5461], ["Si", 0.6656, 0.1665, 0.5448], ["Si", 0.8333, 0.5009, 0.5456], ["Si", 0.9998, 0.8334, 0.5464], ["Si", 0.9998, 0.3333, 0.5453], ["C", 0.1667, 0.5, 0.5319], ["C", 0.3333, 0.8333, 0.5319], ["C", 0.1667, 1.0, 0.5319], ["C", 0.3333, 0.3333, 0.5319], ["C", 0.5, 0.6667, 0.5319], ["C", 0.5, 0.1667, 0.5319], ["C", 0.6667, 0.5, 0.5319], ["C", 0.8333, 0.8333, 0.5319], ["C", 0.6667, 1.0, 0.5319], ["C", 0.8333, 0.3333, 0.5319], ["C", 0.0, 0.6667, 0.5319], ["C", 0.0, 0.1667, 0.5319], ["Si", 0.1667, 0.5, 0.4904], ["Si", 0.3333, 0.8333, 0.4904], ["Si", 0.1667, 1.0, 0.4904], ["Si", 0.3333, 0.3333, 0.4904], ["Si", 0.5, 0.6667, 0.4904], ["Si", 0.5, 0.1667, 0.4904], ["Si", 0.6667, 0.5, 0.4904], ["Si", 0.8333, 0.8333, 0.4904], ["Si", 0.6667, 1.0, 0.4904], ["Si", 0.8333, 0.3333, 0.4904], ["Si", 0.0, 0.6667, 0.4904], ["Si", 0.0, 0.1667, 0.4904], ["C", 0.1667, 0.6667, 0.4766], ["C", 0.3333, 0.0, 0.4766], ["C", 0.1667, 0.1667, 0.4766], ["C", 0.3333, 0.5, 0.4766], ["C", 0.5, 0.8333, 0.4766], ["C", 0.5, 0.3333, 0.4766], ["C", 0.6667, 0.6667, 0.4766], ["C", 0.8333, 0.0, 0.4766], ["C", 0.6667, 0.1667, 0.4766], ["C", 0.8333, 0.5, 0.4766], ["C", 0.0, 0.8333, 0.4766], ["C", 0.0, 0.3333, 0.4766], ["Si", 0.1667, 0.6667, 0.4352], ["Si", 0.3333, 0.0, 0.4352], ["Si", 0.1667, 0.1667, 0.4352], ["Si", 0.3333, 0.5, 0.4352], ["Si", 0.5, 0.8333, 0.4352], ["Si", 0.5, 0.3333, 0.4352], ["Si", 0.6667, 0.6667, 0.4352], ["Si", 0.8333, 0.0, 0.4352], ["Si", 0.6667, 0.1667, 0.4352], ["Si", 0.8333, 0.5, 0.4352], ["Si", 0.0, 0.8333, 0.4352], ["Si", 0.0, 0.3333, 0.4352], ["C", 1.0, 0.5, 0.4215], ["C", 0.1667, 0.8333, 0.4215], ["C", 0.0, 0.0, 0.4215], ["C", 0.1667, 0.3333, 0.4215], ["C", 0.3333, 0.6667, 0.4215], ["C", 0.3333, 0.1667, 0.4215], ["C", 0.5, 0.5, 0.4215], ["C", 0.6667, 0.8333, 0.4215], ["C", 0.5, 1.0, 0.4215], ["C", 0.6667, 0.3333, 0.4215], ["C", 0.8333, 0.6667, 0.4215], ["C", 0.8333, 0.1667, 0.4215], ["Si", 1.0, 0.5, 0.38], ["Si", 0.1667, 0.8333, 0.38], ["Si", 0.0, 0.0, 0.38], ["Si", 0.1667, 0.3333, 0.38], ["Si", 0.3333, 0.6667, 0.38], ["Si", 0.3333, 0.1667, 0.38], ["Si", 0.5, 0.5, 0.38], ["Si", 0.6667, 0.8333, 0.38], ["Si", 0.5, 1.0, 0.38], ["Si", 0.6667, 0.3333, 0.38], ["Si", 0.8333, 0.6667, 0.38], ["Si", 0.8333, 0.1667, 0.38], ["C", 0.1667, 0.6667, 0.3662], ["C", 0.3333, 0.0, 0.3662], ["C", 0.1667, 0.1667, 0.3662], ["C", 0.3333, 0.5, 0.3662], ["C", 0.5, 0.8333, 0.3662], ["C", 0.5, 0.3333, 0.3662], ["C", 0.6667, 0.6667, 0.3662], ["C", 0.8333, 0.0, 0.3662], ["C", 0.6667, 0.1667, 0.3662], ["C", 0.8333, 0.5, 0.3662], ["C", 0.0, 0.8333, 0.3662], ["C", 0.0, 0.3333, 0.3662], ["H", 0.1667, 0.6667, 0.3427], ["H", 0.3333, 0.0, 0.3427], ["H", 0.1667, 0.1667, 0.3427], ["H", 0.3333, 0.5, 0.3427], ["H", 0.5, 0.8333, 0.3427], ["H", 0.5, 0.3333, 0.3427], ["H", 0.6667, 0.6667, 0.3427], ["H", 0.8333, 0.0, 0.3427], ["H", 0.6667, 0.1667, 0.3427], ["H", 0.8333, 0.5, 0.3427], ["H", 0.0, 0.8333, 0.3427], ["H", 0.0, 0.3333, 0.3427], ["Si", 0.9941, 0.4917, 0.0], ["Si", 0.1644, 0.8343, 0.9984], ["Si", 0.9969, 0.0002, 0.9992], ["Si", 0.1635, 0.3309, 0.0009], ["Si", 0.3278, 0.6632, 0.9973], ["Si", 0.3299, 0.1659, 0.9983], ["Si", 0.4989, 0.5001, 0.9986], ["Si", 0.6627, 0.8318, 0.997], ["Si", 0.4983, 0.0031, 1.0], ["Si", 0.6677, 0.3358, 0.9996], ["Si", 0.8346, 0.6642, 0.9993], ["Si", 0.8303, 0.1655, 0.0041], ["C", 0.1626, 0.6647, 0.0123], ["C", 0.3305, 0.0, 0.0134], ["C", 0.1646, 0.1648, 0.0138], ["C", 0.3319, 0.5, 0.0131], ["C", 0.4966, 0.8321, 0.0121], ["C", 0.4978, 0.3325, 0.0128], ["C", 0.6667, 0.6672, 0.0124], ["C", 0.8287, 0.9957, 0.0135], ["C", 0.6644, 0.1678, 0.0145], ["C", 0.8326, 0.499, 0.0144], ["C", 0.9986, 0.8338, 0.0132], ["C", 0.9987, 0.3312, 0.0155], ["Si", 0.1662, 0.6666, 0.0543], ["Si", 0.3325, 0.9999, 0.0548], ["Si", 0.1667, 0.1662, 0.055], ["Si", 0.3335, 0.5005, 0.0547], ["Si", 0.4992, 0.8325, 0.0542], ["Si", 0.4994, 0.3332, 0.0545], ["Si", 0.6667, 0.667, 0.0543], ["Si", 0.8323, 0.9988, 0.0551], ["Si", 0.6664, 0.167, 0.0556], ["Si", 0.8332, 0.5001, 0.0552], ["Si", 0.9999, 0.8334, 0.0547], ["Si", 0.9997, 0.333, 0.0561], ["C", 0.1667, 0.5, 0.0689], ["C", 0.3333, 0.8333, 0.0689], ["C", 0.1667, 1.0, 0.0689], ["C", 0.3333, 0.3333, 0.0689], ["C", 0.5, 0.6667, 0.0689], ["C", 0.5, 0.1667, 0.0689], ["C", 0.6667, 0.5, 0.0689], ["C", 0.8333, 0.8333, 0.0689], ["C", 0.6667, 1.0, 0.0689], ["C", 0.8333, 0.3333, 0.0689], ["C", 0.0, 0.6667, 0.0689], ["C", 0.0, 0.1667, 0.0689], ["Si", 0.1667, 0.5, 0.1104], ["Si", 0.3333, 0.8333, 0.1104], ["Si", 0.1667, 1.0, 0.1104], ["Si", 0.3333, 0.3333, 0.1104], ["Si", 0.5, 0.6667, 0.1104], ["Si", 0.5, 0.1667, 0.1104], ["Si", 0.6667, 0.5, 0.1104], ["Si", 0.8333, 0.8333, 0.1104], ["Si", 0.6667, 1.0, 0.1104], ["Si", 0.8333, 0.3333, 0.1104], ["Si", 0.0, 0.6667, 0.1104], ["Si", 0.0, 0.1667, 0.1104], ["C", 0.1667, 0.6667, 0.1242], ["C", 0.3333, 0.0, 0.1242], ["C", 0.1667, 0.1667, 0.1242], ["C", 0.3333, 0.5, 0.1242], ["C", 0.5, 0.8333, 0.1242], ["C", 0.5, 0.3333, 0.1242], ["C", 0.6667, 0.6667, 0.1242], ["C", 0.8333, 0.0, 0.1242], ["C", 0.6667, 0.1667, 0.1242], ["C", 0.8333, 0.5, 0.1242], ["C", 0.0, 0.8333, 0.1242], ["C", 0.0, 0.3333, 0.1242], ["Si", 0.1667, 0.6667, 0.1656], ["Si", 0.3333, 0.0, 0.1656], ["Si", 0.1667, 0.1667, 0.1656], ["Si", 0.3333, 0.5, 0.1656], ["Si", 0.5, 0.8333, 0.1656], ["Si", 0.5, 0.3333, 0.1656], ["Si", 0.6667, 0.6667, 0.1656], ["Si", 0.8333, 0.0, 0.1656], ["Si", 0.6667, 0.1667, 0.1656], ["Si", 0.8333, 0.5, 0.1656], ["Si", 0.0, 0.8333, 0.1656], ["Si", 0.0, 0.3333, 0.1656], ["C", 1.0, 0.5, 0.1793], ["C", 0.1667, 0.8333, 0.1793], ["C", 0.0, 0.0, 0.1793], ["C", 0.1667, 0.3333, 0.1793], ["C", 0.3333, 0.6667, 0.1793], ["C", 0.3333, 0.1667, 0.1793], ["C", 0.5, 0.5, 0.1793], ["C", 0.6667, 0.8333, 0.1793], ["C", 0.5, 1.0, 0.1793], ["C", 0.6667, 0.3333, 0.1793], ["C", 0.8333, 0.6667, 0.1793], ["C", 0.8333, 0.1667, 0.1793], ["Si", 1.0, 0.5, 0.2208], ["Si", 0.1667, 0.8333, 0.2208], ["Si", 0.0, 0.0, 0.2208], ["Si", 0.1667, 0.3333, 0.2208], ["Si", 0.3333, 0.6667, 0.2208], ["Si", 0.3333, 0.1667, 0.2208], ["Si", 0.5, 0.5, 0.2208], ["Si", 0.6667, 0.8333, 0.2208], ["Si", 0.5, 1.0, 0.2208], ["Si", 0.6667, 0.3333, 0.2208], ["Si", 0.8333, 0.6667, 0.2208], ["Si", 0.8333, 0.1667, 0.2208], ["C", 0.1667, 0.6667, 0.2346], ["C", 0.3333, 0.0, 0.2346], ["C", 0.1667, 0.1667, 0.2346], ["C", 0.3333, 0.5, 0.2346], ["C", 0.5, 0.8333, 0.2346], ["C", 0.5, 0.3333, 0.2346], ["C", 0.6667, 0.6667, 0.2346], ["C", 0.8333, 0.0, 0.2346], ["C", 0.6667, 0.1667, 0.2346], ["C", 0.8333, 0.5, 0.2346], ["C", 0.0, 0.8333, 0.2346], ["C", 0.0, 0.3333, 0.2346], ["H", 0.1667, 0.6667, 0.2581], ["H", 0.3333, 0.0, 0.2581], ["H", 0.1667, 0.1667, 0.2581], ["H", 0.3333, 0.5, 0.2581], ["H", 0.5, 0.8333, 0.2581], ["H", 0.5, 0.3333, 0.2581], ["H", 0.6667, 0.6667, 0.2581], ["H", 0.8333, 0.0, 0.2581], ["H", 0.6667, 0.1667, 0.2581], ["H", 0.8333, 0.5, 0.2581], ["H", 0.0, 0.8333, 0.2581], ["H", 0.0, 0.3333, 0.2581], ["La", 0.253, 0.6137, 0.7419], ["O", 0.1601, 0.8409, 0.9624], ["La", 0.6885, 0.6558, 0.9277], ["O", 0.3277, 0.4346, 0.8548], ["O", 0.9891, 0.4905, 0.6358], ["O", 0.0536, 0.3931, 0.9048], ["La", 0.1578, 0.2138, 0.7437], ["O", 0.1653, 0.865, 0.706], ["O", 0.5541, 0.5502, 0.8148], ["O", 0.4368, 0.8771, 0.7412], ["O", 0.8142, 0.6393, 0.7013], ["O", 0.0421, 0.4177, 0.8185], ["O", 0.5054, 0.0237, 0.9648], ["O", 0.6584, 0.949, 0.8258], ["O", 0.6864, 0.6856, 0.8715], ["La", 0.6396, 0.2274, 0.6668], ["O", 0.046, 0.6293, 0.7551], ["O", 0.6584, 0.2403, 0.8585], ["O", 0.8298, 0.5571, 0.8294], ["O", 0.3586, 0.1845, 0.6359], ["La", 0.7076, 0.9346, 0.7339], ["O", 0.4993, 0.5041, 0.9629], ["O", 0.8092, 0.1814, 0.6347], ["O", 0.9929, 0.0096, 0.9637], ["O", 0.5024, 0.3993, 0.9057], ["Sc", 0.1555, 0.0017, 0.8053], ["O", 0.9728, 0.8113, 0.7971], ["La", 0.9263, 0.7703, 0.8647], ["O", 0.5635, 0.6871, 0.6947], ["O", 0.4598, 0.8958, 0.8711], ["La", 0.0894, 0.6547, 0.8086], ["O", 0.3066, 0.0014, 0.9064], ["Sc", 0.2814, 0.9181, 0.8658], ["O", 0.7162, 0.125, 0.7687], ["O", 0.843, 0.655, 0.9637], ["O", 0.1217, 0.165, 0.9138], ["La", 0.2989, 0.449, 0.8038], ["Sc", 0.1394, 0.0002, 0.9349], ["Sc", 0.7536, 0.7479, 0.6705], ["O", 0.7122, 0.7271, 0.757], ["O", 0.4732, 0.667, 0.9067], ["Sc", 0.3404, 0.9924, 0.7295], ["O", 0.9979, 0.0067, 0.6373], ["O", 0.2383, 0.6131, 0.6925], ["O", 0.6682, 0.8368, 0.6389], ["O", 0.2244, 0.0275, 0.7599], ["O", 0.1391, 0.0022, 0.851], ["O", 0.6975, 0.0805, 0.9105], ["La", 0.3084, 0.4397, 0.928], ["O", 0.8773, 0.9244, 0.6964], ["O", 0.5058, 0.5017, 0.6376], ["La", 0.4925, 0.6979, 0.8564], ["O", 0.1654, 0.832, 0.6383], ["O", 0.9302, 0.0311, 0.7569], ["La", 0.3182, 0.4617, 0.6682], ["O", 0.7168, 0.476, 0.7648], ["La", 0.9267, 0.4138, 0.8655], ["La", 0.0134, 0.6192, 0.6751], ["O", 0.9754, 0.8269, 0.9127], ["La", 0.9283, 0.1428, 0.6709], ["Sc", 0.7445, 0.621, 0.7958], ["La", 0.9284, 0.1912, 0.9378], ["La", 0.4763, 0.8612, 0.9294], ["La", 0.4673, 0.8322, 0.6712], ["O", 0.1666, 0.2297, 0.693], ["La", 0.9657, 0.8118, 0.741], ["O", 0.3219, 0.6584, 0.9613], ["O", 0.3361, 0.6578, 0.6361], ["La", 0.128, 0.2096, 0.8662], ["O", 0.6619, 0.8352, 0.9609], ["O", 0.0599, 0.3587, 0.7557], ["O", 0.1206, 0.7101, 0.8624], ["O", 0.3303, 0.684, 0.7961], ["O", 0.143, 0.3186, 0.6358], ["O", 0.894, 0.1657, 0.8558], ["La", 0.1951, 0.0354, 0.6686], ["O", 0.6737, 0.3368, 0.9643], ["Sc", 0.6739, 0.0675, 0.8665], ["La", 0.5891, 0.5237, 0.7297], ["O", 0.8463, 0.3682, 0.6958], ["La", 0.0159, 0.6296, 0.9314], ["La", 0.4905, 0.941, 0.7949], ["La", 0.8517, 0.3726, 0.7463], ["O", 0.8373, 0.6693, 0.6387], ["O", 0.6772, 0.0471, 0.6909], ["O", 0.4348, 0.1478, 0.6999], ["O", 0.9804, 0.4623, 0.965], ["O", 0.1487, 0.3258, 0.9657], ["O", 0.5012, 0.0097, 0.6367], ["La", 0.5962, 0.4296, 0.8592], ["O", 0.2908, 0.9264, 0.8171], ["O", 0.1465, 0.1906, 0.8045], ["La", 0.5227, 0.2126, 0.9288], ["O", 0.8272, 0.5327, 0.8941], ["La", 0.8968, 0.1512, 0.8021], ["O", 0.3218, 0.161, 0.9622], ["O", 0.3605, 0.4554, 0.7497]]}, "structure_after_r2scan": {"lattice_angstrom": [[9.228, 5.328, 0.0], [-9.228, 5.328, 0.0], [0.0, 0.0, 45.61]], "sites_fractional": [["Si", 0.9998, 0.4963, 0.6007], ["Si", 0.166, 0.8307, 0.6025], ["Si", 0.002, 0.0008, 0.6017], ["Si", 0.1628, 0.33, 0.6005], ["Si", 0.3336, 0.6633, 0.601], ["Si", 0.3376, 0.1694, 0.6007], ["Si", 0.5047, 0.5035, 0.6018], ["Si", 0.6693, 0.8346, 0.603], ["Si", 0.4966, 0.9987, 0.6017], ["Si", 0.6674, 0.3355, 0.5915], ["Si", 0.835, 0.669, 0.6027], ["Si", 0.8322, 0.1693, 0.6001], ["C", 0.1668, 0.6653, 0.5877], ["C", 0.3322, 0.999, 0.5876], ["C", 0.1686, 0.1663, 0.5872], ["C", 0.3339, 0.4972, 0.5874], ["C", 0.5016, 0.8341, 0.5882], ["C", 0.5011, 0.3363, 0.5862], ["C", 0.6695, 0.6693, 0.5879], ["C", 0.8341, 0.0015, 0.588], ["C", 0.6634, 0.1655, 0.5865], ["C", 0.8351, 0.5027, 0.5869], ["C", 0.0008, 0.8331, 0.5879], ["C", 0.9988, 0.3321, 0.5861], ["Si", 0.167, 0.6665, 0.5462], ["Si", 0.3322, 0.9988, 0.5462], ["Si", 0.1666, 0.1659, 0.546], ["Si", 0.3335, 0.4997, 0.5461], ["Si", 0.5001, 0.8332, 0.5464], ["Si", 0.4993, 0.334, 0.5445], ["Si", 0.6673, 0.668, 0.5464], ["Si", 0.8338, 0.9999, 0.5463], ["Si", 0.6657, 0.1654, 0.5445], ["Si", 0.8344, 0.5017, 0.5448], ["Si", 0.0001, 0.8336, 0.5464], ["Si", 0.0005, 0.3331, 0.5454], ["C", 0.1667, 0.5, 0.5319], ["C", 0.3333, 0.8333, 0.5319], ["C", 0.1667, 1.0, 0.5319], ["C", 0.3333, 0.3333, 0.5319], ["C", 0.5, 0.6667, 0.5319], ["C", 0.5, 0.1667, 0.5319], ["C", 0.6667, 0.5, 0.5319], ["C", 0.8333, 0.8333, 0.5319], ["C", 0.6667, 1.0, 0.5319], ["C", 0.8333, 0.3333, 0.5319], ["C", 0.0, 0.6667, 0.5319], ["C", 0.0, 0.1667, 0.5319], ["Si", 0.1667, 0.5, 0.4904], ["Si", 0.3333, 0.8333, 0.4904], ["Si", 0.1667, 1.0, 0.4904], ["Si", 0.3333, 0.3333, 0.4904], ["Si", 0.5, 0.6667, 0.4904], ["Si", 0.5, 0.1667, 0.4904], ["Si", 0.6667, 0.5, 0.4904], ["Si", 0.8333, 0.8333, 0.4904], ["Si", 0.6667, 1.0, 0.4904], ["Si", 0.8333, 0.3333, 0.4904], ["Si", 0.0, 0.6667, 0.4904], ["Si", 0.0, 0.1667, 0.4904], ["C", 0.1667, 0.6667, 0.4766], ["C", 0.3333, 0.0, 0.4766], ["C", 0.1667, 0.1667, 0.4766], ["C", 0.3333, 0.5, 0.4766], ["C", 0.5, 0.8333, 0.4766], ["C", 0.5, 0.3333, 0.4766], ["C", 0.6667, 0.6667, 0.4766], ["C", 0.8333, 0.0, 0.4766], ["C", 0.6667, 0.1667, 0.4766], ["C", 0.8333, 0.5, 0.4766], ["C", 0.0, 0.8333, 0.4766], ["C", 0.0, 0.3333, 0.4766], ["Si", 0.1667, 0.6667, 0.4352], ["Si", 0.3333, 0.0, 0.4352], ["Si", 0.1667, 0.1667, 0.4352], ["Si", 0.3333, 0.5, 0.4352], ["Si", 0.5, 0.8333, 0.4352], ["Si", 0.5, 0.3333, 0.4352], ["Si", 0.6667, 0.6667, 0.4352], ["Si", 0.8333, 0.0, 0.4352], ["Si", 0.6667, 0.1667, 0.4352], ["Si", 0.8333, 0.5, 0.4352], ["Si", 0.0, 0.8333, 0.4352], ["Si", 0.0, 0.3333, 0.4352], ["C", 1.0, 0.5, 0.4215], ["C", 0.1667, 0.8333, 0.4215], ["C", 0.0, 0.0, 0.4215], ["C", 0.1667, 0.3333, 0.4215], ["C", 0.3333, 0.6667, 0.4215], ["C", 0.3333, 0.1667, 0.4215], ["C", 0.5, 0.5, 0.4215], ["C", 0.6667, 0.8333, 0.4215], ["C", 0.5, 1.0, 0.4215], ["C", 0.6667, 0.3333, 0.4215], ["C", 0.8333, 0.6667, 0.4215], ["C", 0.8333, 0.1667, 0.4215], ["Si", 1.0, 0.5, 0.38], ["Si", 0.1667, 0.8333, 0.38], ["Si", 0.0, 0.0, 0.38], ["Si", 0.1667, 0.3333, 0.38], ["Si", 0.3333, 0.6667, 0.38], ["Si", 0.3333, 0.1667, 0.38], ["Si", 0.5, 0.5, 0.38], ["Si", 0.6667, 0.8333, 0.38], ["Si", 0.5, 1.0, 0.38], ["Si", 0.6667, 0.3333, 0.38], ["Si", 0.8333, 0.6667, 0.38], ["Si", 0.8333, 0.1667, 0.38], ["C", 0.1667, 0.6667, 0.3662], ["C", 0.3333, 0.0, 0.3662], ["C", 0.1667, 0.1667, 0.3662], ["C", 0.3333, 0.5, 0.3662], ["C", 0.5, 0.8333, 0.3662], ["C", 0.5, 0.3333, 0.3662], ["C", 0.6667, 0.6667, 0.3662], ["C", 0.8333, 0.0, 0.3662], ["C", 0.6667, 0.1667, 0.3662], ["C", 0.8333, 0.5, 0.3662], ["C", 0.0, 0.8333, 0.3662], ["C", 0.0, 0.3333, 0.3662], ["H", 0.1667, 0.6667, 0.3427], ["H", 0.3333, 0.0, 0.3427], ["H", 0.1667, 0.1667, 0.3427], ["H", 0.3333, 0.5, 0.3427], ["H", 0.5, 0.8333, 0.3427], ["H", 0.5, 0.3333, 0.3427], ["H", 0.6667, 0.6667, 0.3427], ["H", 0.8333, 0.0, 0.3427], ["H", 0.6667, 0.1667, 0.3427], ["H", 0.8333, 0.5, 0.3427], ["H", 0.0, 0.8333, 0.3427], ["H", 0.0, 0.3333, 0.3427], ["Si", 0.9941, 0.492, 0.0004], ["Si", 0.1661, 0.8341, 0.999], ["Si", 0.0017, 0.0008, 0.9992], ["Si", 0.1673, 0.3307, 0.001], ["Si", 0.3282, 0.6629, 0.9974], ["Si", 0.3333, 0.166, 0.9984], ["Si", 0.5009, 0.5004, 0.9991], ["Si", 0.6631, 0.8301, 0.9972], ["Si", 0.4989, 0.0007, 0.0003], ["Si", 0.6687, 0.3373, 0.0], ["Si", 0.8371, 0.6646, 0.9997], ["Si", 0.831, 0.1654, 0.0098], ["C", 0.1632, 0.6639, 0.0125], ["C", 0.3327, 0.9998, 0.0135], ["C", 0.1674, 0.1651, 0.0139], ["C", 0.3332, 0.5003, 0.0132], ["C", 0.4978, 0.8312, 0.0122], ["C", 0.4992, 0.3328, 0.0131], ["C", 0.6687, 0.6675, 0.0126], ["C", 0.831, 0.997, 0.0128], ["C", 0.6652, 0.1675, 0.0147], ["C", 0.8335, 0.4988, 0.0148], ["C", 0.0003, 0.8344, 0.0135], ["C", 0.0004, 0.3306, 0.0154], ["Si", 0.1661, 0.6667, 0.0543], ["Si", 0.3325, 0.9995, 0.0547], ["Si", 0.1678, 0.1661, 0.0549], ["Si", 0.3339, 0.5004, 0.0546], ["Si", 0.4987, 0.8317, 0.0542], ["Si", 0.4995, 0.3335, 0.0545], ["Si", 0.6666, 0.6666, 0.0543], ["Si", 0.8328, 0.9982, 0.0558], ["Si", 0.6655, 0.167, 0.0563], ["Si", 0.8333, 0.5005, 0.0553], ["Si", 0.0007, 0.8337, 0.0547], ["Si", 0.0008, 0.3337, 0.0567], ["C", 0.1667, 0.5, 0.0689], ["C", 0.3333, 0.8333, 0.0689], ["C", 0.1667, 1.0, 0.0689], ["C", 0.3333, 0.3333, 0.0689], ["C", 0.5, 0.6667, 0.0689], ["C", 0.5, 0.1667, 0.0689], ["C", 0.6667, 0.5, 0.0689], ["C", 0.8333, 0.8333, 0.0689], ["C", 0.6667, 1.0, 0.0689], ["C", 0.8333, 0.3333, 0.0689], ["C", 0.0, 0.6667, 0.0689], ["C", 0.0, 0.1667, 0.0689], ["Si", 0.1667, 0.5, 0.1104], ["Si", 0.3333, 0.8333, 0.1104], ["Si", 0.1667, 1.0, 0.1104], ["Si", 0.3333, 0.3333, 0.1104], ["Si", 0.5, 0.6667, 0.1104], ["Si", 0.5, 0.1667, 0.1104], ["Si", 0.6667, 0.5, 0.1104], ["Si", 0.8333, 0.8333, 0.1104], ["Si", 0.6667, 1.0, 0.1104], ["Si", 0.8333, 0.3333, 0.1104], ["Si", 0.0, 0.6667, 0.1104], ["Si", 0.0, 0.1667, 0.1104], ["C", 0.1667, 0.6667, 0.1242], ["C", 0.3333, 0.0, 0.1242], ["C", 0.1667, 0.1667, 0.1242], ["C", 0.3333, 0.5, 0.1242], ["C", 0.5, 0.8333, 0.1242], ["C", 0.5, 0.3333, 0.1242], ["C", 0.6667, 0.6667, 0.1242], ["C", 0.8333, 0.0, 0.1242], ["C", 0.6667, 0.1667, 0.1242], ["C", 0.8333, 0.5, 0.1242], ["C", 0.0, 0.8333, 0.1242], ["C", 0.0, 0.3333, 0.1242], ["Si", 0.1667, 0.6667, 0.1656], ["Si", 0.3333, 0.0, 0.1656], ["Si", 0.1667, 0.1667, 0.1656], ["Si", 0.3333, 0.5, 0.1656], ["Si", 0.5, 0.8333, 0.1656], ["Si", 0.5, 0.3333, 0.1656], ["Si", 0.6667, 0.6667, 0.1656], ["Si", 0.8333, 0.0, 0.1656], ["Si", 0.6667, 0.1667, 0.1656], ["Si", 0.8333, 0.5, 0.1656], ["Si", 0.0, 0.8333, 0.1656], ["Si", 0.0, 0.3333, 0.1656], ["C", 1.0, 0.5, 0.1793], ["C", 0.1667, 0.8333, 0.1793], ["C", 0.0, 0.0, 0.1793], ["C", 0.1667, 0.3333, 0.1793], ["C", 0.3333, 0.6667, 0.1793], ["C", 0.3333, 0.1667, 0.1793], ["C", 0.5, 0.5, 0.1793], ["C", 0.6667, 0.8333, 0.1793], ["C", 0.5, 1.0, 0.1793], ["C", 0.6667, 0.3333, 0.1793], ["C", 0.8333, 0.6667, 0.1793], ["C", 0.8333, 0.1667, 0.1793], ["Si", 1.0, 0.5, 0.2208], ["Si", 0.1667, 0.8333, 0.2208], ["Si", 0.0, 0.0, 0.2208], ["Si", 0.1667, 0.3333, 0.2208], ["Si", 0.3333, 0.6667, 0.2208], ["Si", 0.3333, 0.1667, 0.2208], ["Si", 0.5, 0.5, 0.2208], ["Si", 0.6667, 0.8333, 0.2208], ["Si", 0.5, 1.0, 0.2208], ["Si", 0.6667, 0.3333, 0.2208], ["Si", 0.8333, 0.6667, 0.2208], ["Si", 0.8333, 0.1667, 0.2208], ["C", 0.1667, 0.6667, 0.2346], ["C", 0.3333, 0.0, 0.2346], ["C", 0.1667, 0.1667, 0.2346], ["C", 0.3333, 0.5, 0.2346], ["C", 0.5, 0.8333, 0.2346], ["C", 0.5, 0.3333, 0.2346], ["C", 0.6667, 0.6667, 0.2346], ["C", 0.8333, 0.0, 0.2346], ["C", 0.6667, 0.1667, 0.2346], ["C", 0.8333, 0.5, 0.2346], ["C", 0.0, 0.8333, 0.2346], ["C", 0.0, 0.3333, 0.2346], ["H", 0.1667, 0.6667, 0.2581], ["H", 0.3333, 0.0, 0.2581], ["H", 0.1667, 0.1667, 0.2581], ["H", 0.3333, 0.5, 0.2581], ["H", 0.5, 0.8333, 0.2581], ["H", 0.5, 0.3333, 0.2581], ["H", 0.6667, 0.6667, 0.2581], ["H", 0.8333, 0.0, 0.2581], ["H", 0.6667, 0.1667, 0.2581], ["H", 0.8333, 0.5, 0.2581], ["H", 0.0, 0.8333, 0.2581], ["H", 0.0, 0.3333, 0.2581], ["La", 0.269, 0.6103, 0.7422], ["O", 0.1643, 0.8405, 0.9631], ["La", 0.6985, 0.6533, 0.9283], ["O", 0.3482, 0.4315, 0.8553], ["O", 0.9811, 0.4836, 0.6356], ["O", 0.0674, 0.397, 0.9063], ["La", 0.1746, 0.21, 0.7441], ["O", 0.1852, 0.8631, 0.7061], ["O", 0.5757, 0.5513, 0.8157], ["O", 0.4524, 0.8718, 0.7417], ["O", 0.83, 0.6355, 0.7011], ["O", 0.0663, 0.4167, 0.8206], ["O", 0.5124, 0.0224, 0.9652], ["O", 0.676, 0.9502, 0.8264], ["O", 0.7036, 0.6878, 0.8731], ["La", 0.655, 0.2216, 0.6688], ["O", 0.061, 0.625, 0.7559], ["O", 0.6702, 0.2394, 0.86], ["O", 0.8484, 0.5528, 0.8302], ["O", 0.3625, 0.1881, 0.6359], ["La", 0.7234, 0.9289, 0.7347], ["O", 0.5035, 0.506, 0.9634], ["O", 0.8123, 0.1765, 0.6351], ["O", 0.9993, 0.0102, 0.9637], ["O", 0.5143, 0.3966, 0.9066], ["Sc", 0.1724, 0.998, 0.8056], ["O", 0.9905, 0.8066, 0.798], ["La", 0.9427, 0.7681, 0.8651], ["O", 0.5795, 0.686, 0.6954], ["O", 0.4757, 0.8948, 0.8717], ["La", 0.1088, 0.6517, 0.8092], ["O", 0.3164, 0.991, 0.9079], ["Sc", 0.2968, 0.9156, 0.8664], ["O", 0.7344, 0.1236, 0.7692], ["O", 0.8503, 0.6552, 0.9644], ["O", 0.1344, 0.1657, 0.9136], ["La", 0.3213, 0.4483, 0.8042], ["Sc", 0.1494, 0.9982, 0.9353], ["Sc", 0.7669, 0.7468, 0.6709], ["O", 0.7309, 0.7211, 0.7573], ["O", 0.4821, 0.6646, 0.9071], ["Sc", 0.3585, 0.99, 0.7298], ["O", 0.0053, 0.0043, 0.6376], ["O", 0.2483, 0.6053, 0.6931], ["O", 0.6746, 0.8342, 0.6393], ["O", 0.2438, 0.024, 0.7605], ["O", 0.1557, 0.0005, 0.8514], ["O", 0.7083, 0.0841, 0.9116], ["La", 0.3186, 0.4365, 0.9282], ["O", 0.8926, 0.9223, 0.6969], ["O", 0.5126, 0.5001, 0.6372], ["La", 0.5105, 0.6988, 0.8569], ["O", 0.1662, 0.8288, 0.6385], ["O", 0.948, 0.0253, 0.7581], ["La", 0.326, 0.4541, 0.6678], ["O", 0.7282, 0.4654, 0.7655], ["La", 0.9406, 0.4127, 0.8662], ["La", 0.0276, 0.6168, 0.6747], ["O", 0.986, 0.8251, 0.9133], ["La", 0.9404, 0.1404, 0.6705], ["Sc", 0.7625, 0.6151, 0.796], ["La", 0.9425, 0.1907, 0.9365], ["La", 0.4835, 0.8579, 0.9298], ["La", 0.4798, 0.8263, 0.671], ["O", 0.1781, 0.226, 0.6931], ["La", 0.9833, 0.8084, 0.7413], ["O", 0.3217, 0.66, 0.9614], ["O", 0.3379, 0.6551, 0.6365], ["La", 0.1445, 0.2089, 0.8655], ["O", 0.6659, 0.8346, 0.9613], ["O", 0.0728, 0.3509, 0.758], ["O", 0.1374, 0.7083, 0.8636], ["O", 0.3475, 0.6818, 0.7972], ["O", 0.1452, 0.3191, 0.6361], ["O", 0.9082, 0.1641, 0.8575], ["La", 0.2079, 0.0318, 0.6685], ["O", 0.6746, 0.336, 0.9649], ["Sc", 0.6885, 0.0679, 0.8673], ["La", 0.6065, 0.5193, 0.7297], ["O", 0.866, 0.362, 0.696], ["La", 0.0301, 0.6296, 0.9323], ["La", 0.5082, 0.9399, 0.7956], ["La", 0.8672, 0.3681, 0.7465], ["O", 0.8405, 0.6657, 0.6384], ["O", 0.6876, 0.0428, 0.6919], ["O", 0.4517, 0.1491, 0.701], ["O", 0.9794, 0.4572, 0.9657], ["O", 0.1524, 0.326, 0.9659], ["O", 0.5027, 0.0081, 0.6377], ["La", 0.6116, 0.4291, 0.8602], ["O", 0.3103, 0.9274, 0.8182], ["O", 0.167, 0.189, 0.8051], ["La", 0.5334, 0.2081, 0.9289], ["O", 0.84, 0.5293, 0.8952], ["La", 0.9173, 0.154, 0.8024], ["O", 0.3284, 0.1614, 0.9623], ["O", 0.3768, 0.4529, 0.7499]]}, "definitions": "The barrier for holes is the channel's valence edge less the insulator's, and that for electrons is the insulator's conduction edge less the channel's. By our own rule, the glass's valence edge passes over one filled level for every 20 anions, which in oxides usually puts it 0.2 to 0.7 eV under the highest, and with nitrogen can put it further. Its conduction edge passes over up to as many empty levels that are spread over fewer than ten atoms.", "notes_on_the_results": {"known_limit": "Against 12 measured cases on GaN and SiC, ten of this method's conduction edges were within about 0.8 eV, as often high as low. MgO's was about 3 eV too low, and that of an oxide of Al and Ti 1.5 eV too high. So a change in the barrier for electrons between insulators was no better than predicting none. "}, "run_times": ["r²SCAN and HSE06 on the channel's crystal (8 atoms): 8 s on 16 vCPUs (Intel Xeon).", "melt, quench and vibrations of the glass with PET-MAD, 6 runs (100 atoms): 1,864 to 2,225 s each on 4 vCPUs (AMD EPYC).", "r²SCAN relaxation of the glass in the DFT code, 6 runs (100 atoms): 293 to 573 s each on 16 vCPUs (AMD EPYC, Intel Xeon).", "levels of the glass in the DFT code, once with HSE06 and twice with dielectric-dependent PBE0, 6 runs (100 atoms): 297 to 589 s each on 16 vCPUs (AMD EPYC, Intel Xeon).", "melt and quench of the insulator on the channel with PET-MAD, 10 runs (265 atoms): 746 to 1,531 s each on 16 vCPUs (AMD EPYC, Intel Xeon).", "r²SCAN relaxation of the stack in the DFT code, 10 runs (361 atoms): 221 to 709 s each on 16 vCPUs (AMD EPYC, Intel Xeon)."]}